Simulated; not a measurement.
{"formula": "Fe2AlSi", "space_group": "P4/mmm", "property": "vacancy", "of": {"defect": "Fe vacancy", "charge": 0}, "method": {"name": "r²SCAN supercell, relaxed in a fixed cell", "program": "dft", "known_error": "In 25 pure metals the vacancy's energy was 0.3 eV from the measured one on average and up to 1.1 eV off; no alloy or metallic compound was checked, and of magnetic compounds only two oxides, whose O vacancies were 0.3 and 0.9 eV too high."}, "notes": ["The remaining notes are on the crystal's structure and ground state.", "r²SCAN puts the magnetic metals Cr, Fe and Co too low in energy beside many of their compounds, so one that has been made can seem unstable, most of all where that element is among its competing phases."], "caution": "The crystal's structure or ground state is in some doubt; see the notes after the results.", "values": {"formation_energy_with_its_atom_put_in_its_element_eV": null, "element_as": null, "change_of_net_moment_muB": null}, "structure": {"cell": {"a": 2.779, "c": 5.578}, "sites": [["Fe", "2g", 0, 0, 0.2659], ["Al", "1c", 0.5, 0.5, 0], ["Si", "1d", 0.5, 0.5, 0.5]], "relaxed_in": "r²SCAN", "starting_structure": "a calculated one from the Alexandria database"}, "ground_state": {"method": "r²SCAN", "program": "dft", "energy_above_hull_meV_per_atom": 28, "magnetic_order": "ferromagnetic", "kind_of_order_is_decided_in_this_method": false}, "notes_on_the_results": {"notes": ["Its energy isn't settled. It changes the moments of atoms over 5.6 Å away by up to 1.5 μB, so the supercell has left the crystal's magnetic state. In a supercell of 64 atoms that repeats every 9.6 Å, the calculation gave 0.74 eV for the vacancy, against ferromagnetic bcc Fe (space group Im-3m). The vacancy is set against the supercell relaxed without it, which lies 0.16 eV under the undistorted crystal. The cell's net moment changed by −0.37 μB. A lone vacancy's energy in this crystal may be very different, so nothing here counts as a value. A learned potential (PET-OMat) gave DFT its first guess.", "The remaining notes are on the crystal's structure and ground state.", "The magnetic order is undecided, since the lowest states are too close to rank with confidence. DFT often gives a metal weak moments that the real one lacks, so this one's may not be real."]}, "run_times": {"this_property": ["The learned potential PET-OMat, relaxations of a supercell with a vacancy (63 atoms, 1 defect position): 35 s on 16 vCPUs (AMD EPYC).", "r²SCAN relaxation in a fixed cell, 2 runs (3×3×3 k-mesh, spin-polarised, 7 steps): 84 s (63 atoms) and 2.2 min (64 atoms) on 16 vCPUs (AMD EPYC).", "r²SCAN single point, 2 runs (4 atoms, spin-polarised): 8 s (432 k-points) and 20 s (3,456 k-points) on 4 vCPUs (AMD EPYC).", "r²SCAN single point, 3 runs (spin-polarised): from 54 s (63 atoms, 3×3×3 k-mesh) to 3.9 min (63 atoms, 6×6×6 k-mesh) on 16 vCPUs (AMD EPYC), summing to 7.8 min.", "Together these used 3.2 vCPU-hours.", "Its runs, timed or not, include those on the perfect crystal, but not any shared ones behind its element's energy."]}}